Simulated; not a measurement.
{"formula": "LaCo4Al", "space_group": "Cmmm", "property": "electric field gradients and quadrupole couplings", "method": {"name": "r²SCAN", "program": "dft", "known_error": "In our tests on 74 crystals, none a known magnet or with a U, 83 quadrupole couplings lay typically 10% from the measured ones, but small ones can be far off, and in four salts with nearly degenerate d orbitals Fe's Mössbauer splittings were mostly 1.6 to 3 times too large."}, "notes": ["The gradients are for atoms at rest. Vzz is the tensor's principal value of largest size. A coupling is the size of eQVzz/h, for the isotope's tabulated quadrupole moment Q (Stone, IAEA, INDC(NDS)-0833, 2021). A site's number counts its element's sites in the structure's order.", "The gradients are those of the magnetic state, whose order, uneven filling of the orbitals or slight distortion can give a site a gradient or an asymmetry that the structure's symmetry forbids. Where it makes a site's atoms differ, the largest is given. An NQR line leaves out the hyperfine field of that order, which would split it.", "The remaining notes are on the crystal's structure and ground state.", "r²SCAN puts the magnetic metals Cr, Fe and Co too low in energy beside many of their compounds, so one that has been made can seem unstable, most of all where that element is among its competing phases.", "r²SCAN can give a metal moments that are too large, or that the real one lacks, and can choose the wrong order."], "caution": "Some of these results are doubtful; see the notes after them.", "values": {"sites": {"La": {"Vzz_1e21_V_per_m2": 11.1, "asymmetry": 0.97, "isotope": "139La", "quadrupole_coupling_size_MHz": 55.1, "highest_NQR_line_MHz": 10.6}, "Co1": {"Vzz_1e21_V_per_m2": 5.23, "asymmetry": 0.34, "isotope": "59Co", "quadrupole_coupling_size_MHz": 53.1, "highest_NQR_line_MHz": 11.2}, "Co2": {"Vzz_1e21_V_per_m2": -2.22, "asymmetry": 0.15, "isotope": "59Co", "quadrupole_coupling_size_MHz": 22.5, "highest_NQR_line_MHz": 4.81}, "Al": {"Vzz_1e21_V_per_m2": -1.94, "asymmetry": 0.56, "Vzz_axis": "along b", "isotope": "27Al", "quadrupole_coupling_size_MHz": 6.88, "highest_NQR_line_MHz": 1.96}}}, "structure": {"cell": {"a": 5.076, "b": 9.222, "c": 3.975}, "sites": [["La", "2a", 0, 0, 0], ["Co", "4f", 0.25, 0.25, 0.5], ["Co", "4i", 0, 0.3068, 0], ["Al", "2c", 0.5, 0, 0.5]], "relaxed_in": "r²SCAN", "starting_structure": "a guess, made by putting other elements into another crystal's structure, and relaxing or resizing it with learned potentials"}, "ground_state": {"method": "r²SCAN", "program": "dft", "energy_above_hull_meV_per_atom": 71, "magnetic_order": "antiferromagnetic"}, "notes_on_the_results": {"notes": ["By Löwdin's projections, Al's p orbital along the axis of Vzz holds 0.99 electrons, and the two across it 0.81 each on average. These counts move charge from anions to cations, so they compare only between sites with like neighbours, and to about 0.03 electron. In our tests an imbalance of under 0.2 electron followed the gradient poorly.", "At La, Co1 and Co2, a coarser mesh of k-points may change the gradient by up to a quarter, or by 0.04 × 10²¹ V/m² where it is small.", "Where the asymmetry is near 1, Vzz's sign and axis say little.", "The remaining notes are on the crystal's structure and ground state.", "Learned potentials relaxed some other structures of this formula and put them higher, and DFT didn't calculate them, so one may still be lower."]}, "run_times": {"this_property": ["r²SCAN single point with electric field gradients, 2 runs (12 atoms, spin-polarised): 51 s (990 k-points) and 55 s (480 k-points) on 16 vCPUs (Intel Xeon).", "r²SCAN single point (12 atoms, 480 k-points, spin-polarised): 36 s on 16 vCPUs (Intel Xeon).", "Together these used 38 vCPU-minutes."]}}